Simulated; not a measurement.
{"formula": "Ag6Ga5", "space_group": "C2/m", "property": "relaxed structure and formation energy", "method": {"name": "r²SCAN", "program": "dft", "known_error": "On alloys and other crystals with few anions or none in our tests, it missed measured formation enthalpies by 0.05 eV per atom and volumes by 1.5% on average. Its competing phases and elements may have used any of our builds. Put on one zero, their energies agreed within 0.13 meV per atom in nine of ten, but about one magnetic run in fifty ended in another state."}, "notes": ["The hull is built from a list of measured and predicted phases of these elements, in the same method. Most of those were relaxed by a learned potential and then loosely by DFT, which in a few left the potential's cell as it was.", "In our tests the cohesive energies of 22 transition metals missed by 0.4 eV per atom on average, and a compound carries its elements' errors in proportion.", "The states at the Fermi level are averaged over about 0.1 eV.", "A label such as Ag1 counts that element's sites, in the structure's order.", "The formation energy is relative to fcc Ag and α-Ga.", "Our list of phases has no other structure of this formula, so none was compared."], "structure": {"cell": {"a": 7.318, "b": 10.305, "c": 5.367, "beta": 107.22}, "sites": [["Ag", "4i", 0.3268, 0, 0.795], ["Ag", "8j", 0.1813, 0.3626, 0.6879], ["Ga", "2a", 0, 0, 0], ["Ga", "4g", 0, 0.2591, 0], ["Ga", "4h", 0, 0.1304, 0.5]], "relaxed_in": "r²SCAN", "before_relaxation": {"source": "a calculated one from the Alexandria database", "space_group": "C2/m", "cell": {"a": 7.28, "b": 10.218, "c": 5.753, "beta": 108.84}, "sites": [["Ag", "4i", 0.3319, 0, 0.7834], ["Ag", "8j", 0.1814, 0.3612, 0.6902], ["Ga", "2a", 0, 0, 0], ["Ga", "4g", 0, 0.2632, 0], ["Ga", "4h", 0, 0.1306, 0.5]]}}, "values": {"formation_energy_eV_per_atom": 0.086, "energy_above_hull_meV_per_atom": 96, "cohesive_energy_eV_per_atom": 2.77, "band_gap_eV": 0.0, "states_at_fermi_level_per_eV_per_atom": 0.29, "unenhanced_sommerfeld_coefficient_mJ_per_K2_per_mol_of_atoms": 0.69, "density_g_per_cm3": 8.55, "volume_Å3_per_atom": 17.57, "magnetic_order": "none", "dimensions_of_bonding": 3, "is_polar": false, "nearest_neighbours_Å": {"Ag–Ga": 2.65, "Ga–Ga": 2.67}, "neighbours": {"Ag1": "5 Ga (2 at 2.79, 2 at 2.86 and 1 at 2.91 Å) and 7 Ag at 2.82 to 3.15 Å", "Ag2": "5 Ga at 2.65 to 2.82 Å and 5 Ag at 2.82 to 3.15 Å", "Ga1": "6 Ga (2 at 2.67 and 4 at 3.00 Å) and 6 Ag (4 at 2.82 and 2 at 2.91 Å) [cuboctahedron]", "Ga2": "6 Ag (2 at 2.65, 2 at 2.74 and 2 at 2.86 Å) and 3 Ga (1 at 2.67 and 2 at 2.99 Å)", "Ga3": "5 Ga (1 at 2.69, 2 at 2.99 and 2 at 3.00 Å) and 6 Ag (2 at 2.78, 2 at 2.79 and 2 at 2.80 Å)"}, "lowest_mixture_of_other_formulas": [{"formula": "Ag3Ga", "space_group": "R3", "share_of_atoms": 0.727, "formation_energy_eV_per_atom": -0.014, "structure_is_by_analogy": true}, {"formula": "Ga", "share_of_atoms": 0.273}], "energy_above_that_mixture_meV_per_atom": 96}, "notes_on_the_results": {"notes": ["DFT reaches this structure both by itself and after a learned potential has taken the relaxation's first steps. No distortion of lower symmetry was looked for, except any that an order of spins or orbitals brings, so the crystal may be unstable against one.", "No lower state came from starting with parallel spins."]}, "run_times": {"relaxation_and_ground_state": ["The learned potential PET-MAD, first guess at the structure, which DFT may not use (11 atoms): 22 s on 4 vCPUs (AMD EPYC).", "r²SCAN single point, 3 runs (11 atoms): from 16 s (200 k-points, light settings) to 20 s (60 k-points, spin-polarised) on 4 vCPUs (Intel Xeon), summing to 53 s.", "r²SCAN single point, 3 runs (11 atoms): from 10 s (200 k-points, spin-polarised, light settings) to 19 s (480 k-points) on 16 vCPUs (Intel Xeon), summing to 43 s.", "r²SCAN relaxation, 5 runs (11 atoms): from 4 s (80 k-points, 2 steps) to 46 s (480 k-points, 7 steps) on 16 vCPUs, summing to 2.0 min.", "r²SCAN single point with band energies (11 atoms, 240 k-points, bands at 337 k-points): 31 s on 16 vCPUs (Intel Xeon).", "Together these used 57 vCPU-minutes."]}}